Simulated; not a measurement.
{"formula": "NbRh", "space_group": "Amm2", "property": "relaxed structure and formation energy", "method": {"name": "r²SCAN", "program": "dft", "known_error": "On alloys and other crystals with few anions or none in our tests, it missed measured formation enthalpies by 0.05 eV per atom and volumes by 1.5% on average."}, "notes": ["A learned potential took the relaxation's first steps, and DFT finished it. No distortion of lower symmetry was looked for, except any that an order of spins or orbitals brings, so the crystal may be unstable against one.", "The hull is built from a list of measured and predicted phases of these elements, in the same method. Most of those were relaxed by a learned potential and then loosely by DFT, which in a few left the potential's cell as it was.", "In our tests the cohesive energies of 22 transition metals missed by 0.4 eV per atom on average, and a compound carries its elements' errors in proportion.", "The states at the Fermi level are averaged over about 0.1 eV.", "A label such as Nb1 counts that element's sites, in the structure's order.", "The formation energy is relative to bcc Nb and fcc Rh."], "caution": "Some of these results are doubtful; see the notes after them.", "structure": {"cell": {"a": 2.862, "b": 13.731, "c": 4.816}, "sites": [["Nb", "2a", 0, 0, 0], ["Nb", "4d", 0, 0.1586, 0.3759], ["Rh", "2b", 0.5, 0, 0.5177], ["Rh", "4e", 0.5, 0.174, 0.8736]], "relaxed_in": "r²SCAN", "before_relaxation": {"source": "a calculated one from the Alexandria database", "space_group": "Amm2", "cell": {"a": 2.877, "b": 13.801, "c": 4.874}, "sites": [["Nb", "2a", 0, 0, 0], ["Nb", "4d", 0, 0.1605, 0.3717], ["Rh", "2b", 0.5, 0, 0.5124], ["Rh", "4e", 0.5, 0.1703, 0.8687]]}}, "values": {"formation_energy_eV_per_atom": -0.427, "energy_above_hull_meV_per_atom": 25, "cohesive_energy_eV_per_atom": 6.36, "band_gap_eV": 0.0, "states_at_fermi_level_per_eV_per_atom": 0.6, "unenhanced_sommerfeld_coefficient_mJ_per_K2_per_mol_of_atoms": 1.41, "density_g_per_cm3": 10.31, "volume_Å3_per_atom": 15.77, "magnetic_order": "antiferromagnetic", "kind_of_order_is_decided_in_this_method": true, "net_moment_μB_per_formula_unit": 0.0, "dimensions_of_bonding": 3, "is_polar": true, "nearest_neighbours_Å": {"Nb–Rh": 2.69}, "neighbours": {"Nb1": "8 Rh (2 at 2.73, 4 at 2.85 and 2 at 2.87 Å) and 4 Nb (2 at 2.83 and 2 at 2.86 Å) [anticuboctahedron]", "Nb2": "8 Rh at 2.69 to 2.82 Å and 5 Nb (1 at 2.83, 2 at 2.86 and 2 at 3.48 Å)", "Rh1": "8 Nb (4 at 2.69, 2 at 2.73 and 2 at 2.87 Å) and 4 Rh (2 at 2.86 and 2 at 2.94 Å) [anticuboctahedron]", "Rh2": "8 Nb at 2.71 to 2.85 Å and 5 Rh (2 at 2.86, 1 at 2.94 and 2 at 3.19 Å)"}, "lowest_mixture_of_other_formulas": [{"formula": "Nb2Rh", "space_group": "P4_2/mnm", "share_of_atoms": 0.6, "formation_energy_eV_per_atom": -0.365, "structure_is_from": "Alexandria"}, {"formula": "NbRh3", "space_group": "P6_3/mmc", "share_of_atoms": 0.4, "formation_energy_eV_per_atom": -0.582, "structure_is_from": "the Materials Project"}], "energy_above_that_mixture_meV_per_atom": 25}, "measured": ["Measured on NbRh (L1_0, P4/mmm): band gap 0 eV (a metal, no gap).", "Measured on RhNb (phase not stated): band gap 0 eV (a metal, no gap).", "Measured on NbRh (P4/mmm): volume 15.38 Å³/atom (diffraction)."], "notes_on_the_results": {"notes": ["Another structure of this formula, a measured one (COD 2310202) in space group P4/mmm, lies 25 meV per atom below the crystal. That structure has a formation energy of −0.452 eV per atom and 15.6 Å³ per atom, and is listed with 2 atoms in its primitive cell. On its own mesh of k-points, that structure's gap is zero in r²SCAN.", "DFT often gives a metal weak moments that the real one lacks, so this one's may not be real."]}, "run_times": {"relaxation_and_ground_state": ["The learned potential PET-MAD, first guess at the structure, which DFT may not use (6 atoms): 21 s on 4 vCPUs (AMD EPYC).", "r²SCAN single point, 11 runs: from 5 s (6 atoms, 324 k-points, light settings) to 2.8 min (6 atoms, 960 k-points, spin-polarised) on 4 vCPUs, summing to 9.5 min.", "r²SCAN single point, 4 runs (spin-polarised): from 22 s (12 atoms, 192 k-points, light settings) to 2.4 min (12 atoms, 480 k-points) on 16 vCPUs (Intel Xeon), summing to 4.5 min.", "r²SCAN relaxation (6 atoms, 400 k-points, spin-polarised, 6 steps): 79 s on 16 vCPUs (Intel Xeon).", "r²SCAN single point with band energies (12 atoms, 480 k-points, bands at 324 k-points, spin-polarised): 3.0 min on 16 vCPUs (Intel Xeon).", "Together these used 3.0 vCPU-hours."]}}